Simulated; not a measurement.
{"material": "amorphous Ge₄₆Te₅₄ oxide", "nominal_atomic_percent": {"Ge": 15.33, "O": 66.67, "Te": 18.0}, "how_its_cells_were_made": "The learned potential PET-MAD-S 1.6 cooled 6 melts of about 100 atoms (starting temperature 3200 to 3700 K) at 70 to 81 K/ps, with its pressure corrected to DFT's, to 45% of their starting temperature, and then to 300 K in a few ps. VASP, in r²SCAN+rVV10 without spin, then relaxed each glass's atoms and volume at 0 K. Springs kept the hot anions from pairing. So fast a quench leaves more disorder than a real glass has, and the composition may really crystallise or unmix.", "cell": "Number 4 of 6. One cell's values scatter about the glass's.", "atoms_in_the_cell": {"Ge": 15, "O": 66, "Te": 18}, "structure": {"method": "A learned potential's quench, last relaxed in r²SCAN+rVV10 by our DFT code.", "cubic_cell_side_angstrom": 11.399, "positions_angstrom": {"Ge": [[5.93, 6.79, 7.48], [0.23, 0.97, 0.59], [8.83, 6.35, 5.99], [9.4, 5.84, 2.87], [2.65, 0.45, 10.19], [2.48, 7.74, 9.96], [2.04, 4.97, 2.35], [4.87, 0.84, 5.73], [4.56, 8.11, 0.88], [4.81, 5.77, 10.26], [0.56, 6.69, 5.73], [4.09, 9.85, 3.56], [8.9, 4.0, 8.11], [0.28, 3.73, 4.77], [3.38, 7.06, 4.2]], "O": [[10.04, 1.14, 7.0], [2.93, 2.06, 9.54], [5.76, 9.27, 0.32], [10.13, 4.02, 0.14], [11.04, 5.13, 5.61], [8.16, 2.19, 3.78], [7.48, 7.32, 6.62], [3.12, 6.1, 9.88], [4.12, 4.03, 8.14], [4.41, 11.0, 2.01], [2.47, 6.63, 2.7], [10.38, 9.26, 3.43], [5.87, 2.35, 6.5], [3.01, 8.56, 8.49], [11.15, 6.56, 3.53], [5.9, 9.98, 3.95], [9.17, 5.7, 7.62], [1.68, 3.93, 3.72], [4.38, 8.27, 2.59], [4.2, 6.49, 7.0], [3.68, 8.64, 4.89], [1.84, 11.01, 8.87], [7.87, 2.45, 8.27], [0.14, 0.23, 2.27], [7.83, 0.0, 10.08], [10.19, 7.51, 6.01], [9.76, 7.24, 1.66], [0.44, 9.54, 7.34], [8.4, 6.11, 4.3], [10.92, 2.17, 4.22], [5.85, 1.28, 4.24], [0.14, 1.91, 10.37], [3.34, 4.12, 1.48], [5.11, 4.08, 10.73], [1.7, 0.07, 0.19], [5.12, 6.51, 0.44], [10.6, 3.5, 8.39], [8.22, 4.37, 9.79], [0.99, 2.89, 6.19], [8.35, 5.09, 1.6], [2.27, 10.04, 3.0], [7.48, 2.08, 0.62], [4.49, 1.82, 0.62], [5.67, 8.61, 7.61], [6.05, 6.37, 9.2], [10.69, 5.83, 9.93], [0.73, 2.62, 1.24], [0.7, 11.12, 5.02], [8.66, 3.63, 6.26], [4.68, 5.88, 4.37], [0.75, 7.97, 10.01], [8.23, 10.97, 4.75], [0.89, 8.4, 5.06], [0.86, 5.25, 1.1], [6.23, 5.13, 6.63], [5.81, 11.11, 6.76], [8.81, 8.66, 10.08], [8.23, 10.07, 7.58], [3.65, 1.36, 7.0], [0.82, 6.6, 7.58], [2.21, 6.2, 5.3], [10.22, 4.27, 3.26], [9.87, 0.51, 0.4], [4.21, 11.05, 10.39], [3.04, 8.47, 0.03], [3.67, 11.3, 4.76]], "Te": [[0.15, 1.99, 7.66], [10.88, 7.28, 8.71], [10.84, 9.62, 5.37], [9.15, 10.23, 9.25], [9.68, 2.48, 2.79], [4.43, 4.85, 6.07], [4.59, 2.28, 8.45], [5.09, 3.47, 1.15], [0.6, 3.79, 11.09], [6.8, 9.5, 6.37], [8.7, 1.68, 10.72], [2.3, 9.91, 7.39], [7.87, 1.91, 6.41], [11.37, 8.03, 2.37], [5.44, 11.18, 0.46], [8.97, 5.57, 11.1], [1.65, 0.35, 3.48], [7.05, 0.04, 3.43]]}}, "density": {"method": "The volume that VASP's r²SCAN+rVV10 gave after the learned potential's quench.", "known_error": "It was 4% from the measured density (root mean square) in 45 oxide glasses and dense films.", "g_per_cm3": 4.98}, "thermal_conductivity": {"method": "Calculated by the harmonic theory of Allen and Feldman, in r²SCAN+rVV10 without spin, by our plane-wave PAW DFT code. That relaxed the cell's atoms again at its volume, to 0.003 eV/Å, and found its force constants by perturbation theory, at 500 eV and Γ. They were interpolated to 4×4×4 wavevectors, with the long-ranged forces of the Born charges. A mode's diffusivity sums its couplings to the others by the heat flux, and we gave that sum's delta function a Gaussian's standard deviation of 1 meV, which is four spacings of the lower half of the modes. The modes have Bose–Einstein statistics, and the structure is frozen at every temperature. Anharmonicity, the long free paths of sound waves, any electrons' heat and a film's interfaces are left out.", "known_error": "It usually reads low, and it failed its check on films. For about 55 bulk oxide glasses at room temperature, it gave a median 0.8 of the measured value, and 0.65 to 1.1 for eight in ten. About a quarter of those were measured as diffusivities, which we multiplied by our own heat capacities. For 19 oxide and nitride films the median was 0.8 too, but that range was 0.5 to 1.6, and it predicted the changes between one laboratory's films no better than assuming none. In–Zn and In–Ga–Zn oxides read 0.45 to 0.75, and no oxide of Hf or Zr could be checked. Other temperatures are nearly unchecked, and the cold values can be much lower still, as Si₃N₄'s was at 100 K.", "at_300_k_w_per_m_k": 0.488, "along_x_y_and_z_at_300_k_w_per_m_k": [0.403, 0.515, 0.546], "by_temperature_w_per_m_k": {"100 K": 0.286, "150 K": 0.364, "200 K": 0.419, "250 K": 0.459, "300 K": 0.488, "400 K": 0.526, "500 K": 0.548, "600 K": 0.561}}, "dielectric_response": {"method": "Perturbation theory in r²SCAN+rVV10 by our DFT code, on a shifted 2×2×2 mesh, with the ions' part from the harmonic modes at Γ. One soft mode can dominate that part in a cell.", "known_error": "These weren't themselves checked against measurements. In 356 oxide cells both constants were a median 2% above those of a method in VASP, whose static constant erred by about 25% against measured oxides. That one was 1.6 to 1.8 times too high for five of nine films with much La or Zr, and only 0.4 to 0.6 of the four highest measured constants, those of Nb₂O₅, SrTa₂O₆, LaLuO₃ and a bismuth borate.", "electronic_dielectric_constant": 3.77, "static_dielectric_constant": 12.8, "mean_born_charges_e": {"Ge": 3.74, "O": -1.91, "Te": 3.9}}, "run_times": ["r²SCAN+rVV10 relaxation, perturbation theory with a field and Allen–Feldman sums in our DFT code (99 atoms): 681 s on 16 vCPUs (AMD EPYC)."]}